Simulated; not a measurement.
{"property": "binding energies and charge levels of a defect pair", "host": "θ-Al₂O₃", "formula": "Al2O3", "space_group": "C2/m", "defect": "N on a site of O next to N on a site of O", "symbol": "N_O–N_O", "method": "The defects' values and the gaps are calculated by DFT, and not measured. The main ones are the hybrid HSE06's, with PBE0's and r²SCAN's beside them where those were obtained. The program is the DFT code, a plane-wave PAW code, at 420 eV, with one mean-value k-point in each supercell. In every functional the cell is held at r²SCAN's lattice, and the host's sites and the distances between them are r²SCAN's. At each charge r²SCAN relaxed many starts in the small cell (sites, bonds made or broken, spins and random moves), and the best of those in the main cell. HSE06 then relaxed the best few at the charges that might be stable, with further starts where a carrier might settle on one atom. PBE0, whose gap is wider, relaxed HSE06's lowest states again. Charged cells have Kumagai and Oba's correction (Phys. Rev. B 89, 195205), by our own code, with the static permittivity. Band edges are the perfect crystal's in the same functional, a hybrid's from a coarse mesh plus r²SCAN's change to a fine one, and they aren't shifted to the measured gap. As a check of the size, r²SCAN's lowest structures were relaxed again in the large cell. There is no spin–orbit coupling, dispersion term or vibrational energy. Each run's spin is collinear and fixed. Open shells with no net spin were tried only on dangling bonds in a covalent crystal, or where some moments had turned over by themselves. Holes on separate anions were mostly tried only with parallel spins, so their net spin is undecided.", "known_error": "Against 60 measured levels of pairs, most of them in Si and none a deep one in an oxide, this method's HSE06 missed by 0.09 eV on average and by at most 0.42, so close levels or spins may be in the wrong order, and 14 of the 60 came out metastable or at or beyond a band's edge. Against 18 measured binding energies HSE06 missed by 0.21 eV on average and by at most 0.74, nearly always binding too strongly. Other functionals' values weren't checked against measurements. Levels in wide-gap oxides and nitrides are probably less sure, since they move with the share of exact exchange. The large cell moved about 95% of r²SCAN's levels and bindings by 0.09 eV or less, though it tends to move a layered host's further. Searching 61 defects again, with three times the random moves, found a lower state in HSE06 for 5 of them, by 0.2 to 0.5 eV, and at 7 of 183 stable charges.", "definitions": "The two parts are nearest neighbours of their kinds of site, and an interstitial lies beside its partner or on an atom beside it. A binding energy is the separate parts' energy less the pair's, so it's positive where they attract. At a fixed charge the parts share it in the cheapest way that their counted states allow, which may leave a hole (h⁺) or an electron (e⁻) to the crystal. At a given Fermi level each has its own stable charge, and electrons come and go at that level. A neutral defect is the lowest of its neutral state and its charged ones with their carriers given to the crystal, at the band's edge or self-trapped. Each charge has the lowest sites, shape and spin that were found for it, so a level may join states on unlike sites. Levels are thermodynamic. Stable charges, structures and unlabelled values are HSE06's. A level at or just beyond an edge is of a localised state, and may lie inside the real gap, above all where HSE06's is too narrow. Another functional's values are for the same charges, from its own valence band, and may lie outside its own gap. They're left out where no such state was obtained in it, or its lowest isn't counted. A state isn't counted if a carrier has over 30% of its weight spread on the far half of the atoms, so shallow, hydrogen-like levels are missing, and such a donor or acceptor shows as charged across the gap. Nor is one in which the host breaks down at an extreme charge, by joining its anions with more holes than the parts bring or by further atoms leaving their sites, though most that have a milder charge's shape do count, as do most pairs with v_O at +2. Such states weren't searched in full. A state's energy is its cell's less the perfect cell's, with its electrons exchanged at the valence band's top and no reservoir for its atoms. Its nearest atoms are in Å from its middle. An atom's moment is the spin in its share of the cell, which can be a neighbour's dangling bond's. A small v is a vacancy.", "notes_with_values_in_HSE06_unless_they_name_another_method": ["Some of these results are doubtful; see the notes after them."], "band_gap_eV": {"HSE06": 6.57, "PBE0": 7.32, "r2SCAN": 5.55}, "binding_energies": {"at_fixed_charge": [{"reaction": "N_O(+1) + N_O(+2) → N_O–N_O(+3)", "binding_eV": {"HSE06": 2.95, "PBE0": 2.96, "r2SCAN": 3.01, "r2SCAN_in_the_large_cell": 3.01}}, {"reaction": "N_O(+1) + N_O(+1) → N_O–N_O(+2)", "binding_eV": {"HSE06": 2.51, "PBE0": 2.52, "r2SCAN": 2.5, "r2SCAN_in_the_large_cell": 2.51}}, {"reaction": "N_O(0) + N_O(0) → N_O–N_O(0)", "binding_eV": {"HSE06": 2.02, "PBE0": 2.01, "r2SCAN": 1.72, "r2SCAN_in_the_large_cell": 1.73}}, {"reaction": "N_O(-1) + N_O(-1) → N_O–N_O(-2)", "binding_eV": {"HSE06": -0.59, "PBE0": -0.59, "r2SCAN": -0.59, "r2SCAN_in_the_large_cell": -0.59}}], "by_fermi_level_in_HSE06": [{"fermi_level": "the valence band's top", "reaction": "N_O(+3) + N_O(+3) + 3 e⁻ → N_O–N_O(+3)", "doubt": "Undecided, since in HSE06 it would move by +0.8 eV with the rearranged states that aren't counted.", "binding_eV": {"HSE06": 1.57}}, {"fermi_level": "mid-gap", "reaction": "N_O(-1) + N_O(-1) → N_O–N_O(0) + 2 e⁻", "binding_eV": {"HSE06": 0.76}}, {"fermi_level": "the conduction band's bottom", "reaction": "N_O(-1) + N_O(-1) → N_O–N_O(-2)", "binding_eV": {"HSE06": -0.59}}], "between_neutral_defects_in_HSE06": {"binding_eV": {"HSE06": 2.02}, "with_their_carriers_in_the_crystal": []}, "further_apart_in_r2SCAN": {"charge": -2, "about": "Some pairings beyond nearest neighbours, on the nearest pair's kinds of site, each relaxed once at its spin, with no search. A negative energy means that it's bound more strongly.", "pairings": [{"sites_apart_Å": 3.98, "energy_above_the_nearest_pair_eV": {"r2SCAN": -0.22}}]}}, "stable_charges_in_HSE06": [3, 2, 0, -2], "charge_transition_levels": [{"transition": "(+3/+2)", "above_valence_band_eV": {"HSE06": 1.01, "PBE0": 1.41, "r2SCAN": 0.17, "r2SCAN_in_the_large_cell": 0.17}, "below_conduction_band_in_HSE06_eV": 5.56}, {"transition": "(+2/0)", "above_valence_band_eV": {"HSE06": 1.55, "PBE0": 1.94, "r2SCAN": 0.66, "r2SCAN_in_the_large_cell": 0.67}, "below_conduction_band_in_HSE06_eV": 5.02}, {"transition": "(0/-2)", "above_valence_band_eV": {"HSE06": 3.96, "PBE0": 4.35, "r2SCAN": 3.06, "r2SCAN_in_the_large_cell": 3.07}, "below_conduction_band_in_HSE06_eV": 2.61}], "levels_of_metastable_charges_between": [{"transition": "(+2/+1)", "above_valence_band_eV": {"HSE06": 2.0, "r2SCAN": 1.02}, "below_conduction_band_in_HSE06_eV": 4.57}, {"transition": "(+1/0)", "above_valence_band_eV": {"HSE06": 1.09, "r2SCAN": 0.3}, "below_conduction_band_in_HSE06_eV": 5.48}, {"transition": "(0/-1)", "above_valence_band_eV": {"HSE06": 4.56, "r2SCAN": 3.45}, "below_conduction_band_in_HSE06_eV": 2.0}, {"transition": "(-1/-2)", "above_valence_band_eV": {"HSE06": 3.35, "r2SCAN": 2.67}, "below_conduction_band_in_HSE06_eV": 3.22}], "parts_alone": {"N_O": {"stable_charges_in_HSE06": [3, 2, 1, 0, -1], "charge_transition_levels": [{"transition": "(+3/+2)", "above_valence_band_eV": {"HSE06": 0.41, "PBE0": 0.79, "r2SCAN": -0.63, "r2SCAN_in_the_large_cell": -0.67}, "below_conduction_band_in_HSE06_eV": 6.16}, {"transition": "(+2/+1)", "above_valence_band_eV": {"HSE06": 0.57, "PBE0": 0.96, "r2SCAN": -0.34, "r2SCAN_in_the_large_cell": -0.33}, "below_conduction_band_in_HSE06_eV": 6.0}, {"transition": "(+1/0)", "above_valence_band_eV": {"HSE06": 1.3, "PBE0": 1.69, "r2SCAN": 0.27, "r2SCAN_in_the_large_cell": 0.28}, "below_conduction_band_in_HSE06_eV": 5.27}, {"transition": "(0/-1)", "above_valence_band_eV": {"HSE06": 2.65, "PBE0": 3.05, "r2SCAN": 1.9, "r2SCAN_in_the_large_cell": 1.9}, "below_conduction_band_in_HSE06_eV": 3.92}]}}, "states": [{"method": "HSE06", "charge": 4, "stable_for_fermi_levels_eV": null, "net_spin_μB": 0, "structure": "One N lies 0.87 Å from a 3-fold site of O, with 1 N at 1.08 Å, 1 Al at 2.18 Å and 4 O at 2.40 to 2.78 Å. One N lies 0.87 Å from a 3-fold site of O, with 1 N at 1.08 Å, 1 Al at 2.19 Å and 4 O at 2.40 to 2.78 Å. Those two atoms are 1.08 Å apart. Of the host's other atoms, these have drawn together: Al–O from 3.21 to 1.96 Å, Al–O from 3.21 to 1.96 Å, O–Al from 3.21 to 1.96 Å and Al–O from 3.21 to 1.96 Å.", "energy_eV": {"HSE06": 366.264}, "of_which_Kumagai_Oba_correction_eV": 2.787}, {"method": "HSE06", "charge": 3, "stable_for_fermi_levels_eV": [0.0, 1.01], "net_spin_μB": 1, "structure": "One N lies 0.99 Å from a 3-fold site of O, with 1 N at 1.16 Å, 2 Al at 2.07 to 2.41 Å and 3 O at 2.58 to 2.69 Å. One N lies 0.99 Å from a 3-fold site of O, with 1 N at 1.16 Å, 2 Al at 2.07 to 2.41 Å and 3 O at 2.58 to 2.69 Å. Those two atoms are 1.16 Å apart. Its largest moments, in μB, are 0.39 on N and 0.39 on N.", "energy_eV": {"HSE06": 365.964}, "of_which_Kumagai_Oba_correction_eV": 1.753, "nearest_atoms": ["N 0.54 0.20 -0.08", "N -0.54 -0.20 0.08", "Al -1.70 -0.70 -1.55", "Al 1.70 0.70 1.55", "Al -1.59 0.92 1.94", "Al 1.59 -0.92 -1.94", "O 1.22 -2.22 -0.66", "O -1.22 2.22 0.66"], "next_state_found": {"method": "HSE06", "higher_by_eV": {"HSE06": 1.36}, "net_spin_μB": 1, "structure": "One N lies 0.82 Å from a 3-fold site of O, with 1 N at 1.16 Å, 2 Al at 2.05 to 2.22 Å and 3 O at 2.46 to 2.62 Å. One N lies 0.81 Å from a 3-fold site of O, with 1 N at 1.16 Å, 2 Al at 2.05 to 2.22 Å and 3 O at 2.46 to 2.62 Å. Those two atoms are 1.16 Å apart. Of the host's other atoms, these have drawn together: Al–O from 3.21 to 1.96 Å and O–Al from 3.21 to 1.96 Å. Its largest moments, in μB, are 0.38 on N and 0.38 on N."}}, {"method": "HSE06", "charge": 2, "stable_for_fermi_levels_eV": [1.01, 1.55], "net_spin_μB": 0, "structure": "One N lies 0.95 Å from a 3-fold site of O, with 1 N at 1.25 Å and 2 Al at 1.93 to 2.15 Å. One N lies 0.95 Å from a 3-fold site of O, with 1 N at 1.25 Å and 2 Al at 1.93 to 2.15 Å. Those two atoms are 1.25 Å apart.", "energy_eV": {"HSE06": 366.978}, "of_which_Kumagai_Oba_correction_eV": 0.792, "nearest_atoms": ["N -0.59 -0.16 0.14", "N 0.59 0.16 -0.14", "Al 1.64 0.69 1.39", "Al -1.64 -0.69 -1.39", "Al 1.48 -0.86 -1.81", "Al -1.48 0.86 1.81", "O -1.20 2.27 0.62", "O 1.19 -2.27 -0.62"]}, {"method": "HSE06", "charge": 1, "stable_for_fermi_levels_eV": null, "net_spin_μB": 1, "structure": "One N lies 0.66 Å from a 3-fold site of O, with 1 N at 1.38 Å and 3 Al at 1.99 to 2.04 Å. One N lies 0.66 Å from a 3-fold site of O, with 1 N at 1.38 Å and 3 Al at 1.99 to 2.04 Å. Those two atoms are 1.38 Å apart. Its largest moments, in μB, are 0.39 on N and 0.39 on N.", "energy_eV": {"HSE06": 368.98}, "of_which_Kumagai_Oba_correction_eV": 0.203}, {"method": "HSE06", "charge": 0, "stable_for_fermi_levels_eV": [1.55, 3.96], "net_spin_μB": 0, "structure": "One N lies 0.58 Å from a 3-fold site of O, with 1 N at 1.55 Å and 3 Al at 1.87 to 1.97 Å. One N lies 0.57 Å from a 3-fold site of O, with 1 N at 1.55 Å and 3 Al at 1.87 to 1.97 Å. Those two atoms are 1.55 Å apart.", "energy_eV": {"HSE06": 370.074}, "of_which_Kumagai_Oba_correction_eV": 0, "nearest_atoms": ["N 0.18 0.00 -0.76", "N -0.18 0.00 0.76", "Al 0.68 -1.48 1.53", "Al -0.68 1.48 -1.53", "Al -0.67 -1.48 -1.53", "Al 0.67 1.48 1.53", "Al -2.13 0.00 0.93", "Al 2.13 0.00 -0.93"]}, {"method": "HSE06", "charge": -1, "stable_for_fermi_levels_eV": null, "net_spin_μB": 1, "structure": "One N lies on a 3-fold site of O, with 3 Al at 1.78 to 1.85 Å. One N lies on a 3-fold site of O, with 3 Al at 1.78 to 1.85 Å. Those two atoms are 2.42 Å apart. Its largest moments, in μB, are 0.47 on N and 0.46 on N.", "energy_eV": {"HSE06": 374.638}, "of_which_Kumagai_Oba_correction_eV": 0.199}, {"method": "HSE06", "charge": -2, "stable_for_fermi_levels_eV": [3.96, 6.57], "net_spin_μB": 0, "structure": "One N lies on a 4-fold site of O, with 4 Al at 1.78 to 1.94 Å. One N lies on a 4-fold site of O, with 4 Al at 1.78 to 1.94 Å. Those two atoms are 2.98 Å apart.", "energy_eV": {"HSE06": 377.992}, "of_which_Kumagai_Oba_correction_eV": 0.799, "nearest_atoms": ["N 0.00 1.49 0.00", "N 0.00 -1.49 0.00", "Al 1.29 -1.44 -1.22", "Al 1.29 1.45 -1.23", "Al -1.76 1.45 -0.64", "Al -1.76 -1.45 -0.64", "Al -0.14 2.84 1.31", "Al -0.15 -2.84 1.32", "Al -0.13 0.00 1.23", "O -0.50 -1.45 2.53", "O -0.50 1.45 2.52"], "next_state_found": {"method": "HSE06", "higher_by_eV": {"HSE06": 0.18}, "net_spin_μB": 0, "structure": "One N lies on a 4-fold site of O, with 4 Al at 1.77 to 1.94 Å. One N lies on a 4-fold site of O, with 4 Al at 1.77 to 1.94 Å. Those two atoms are 2.65 Å apart."}}], "search": {"charges_tried": [-4, -3, -2, -1, 0, 1, 2, 3, 4], "r2SCAN_relaxations_in_the_small_cell": 522, "r2SCAN_relaxations_in_the_main_cell": 48, "HSE06_relaxations": 23}, "host_crystal": {"lattice": "relaxed in r²SCAN", "primitive_cell_Å": ["0.0000 2.9092 0.0000", "-1.3529 0.0000 5.4543", "5.9033 -1.4546 -0.0127"], "atoms_Å": ["Al 0.6674 0.0000 1.6106", "Al 3.8830 1.4546 3.8310", "Al 3.7904 0.0000 0.9883", "Al 0.7599 1.4546 4.4533", "O 1.0732 0.0000 3.3170", "O 3.4771 1.4546 2.1246", "O 1.9574 0.0000 0.3608", "O 2.5929 1.4546 5.0808", "O 4.8216 0.0000 4.1177", "O -0.2713 1.4546 1.3239"], "static_permittivity_in_r2SCAN_xx_yy_zz": [8.1, 8.5, 8.4], "supercells": {"small": {"atoms": 100, "nearest_image_Å": 10.2}, "main": {"atoms": 190, "nearest_image_Å": 12.9, "matrix": [[4, -1, 0], [1, -1, -2], [3, 2, 1]], "k_point": [0.188, 0.353, 0.25]}, "large": {"atoms": 380, "nearest_image_Å": 16.2}}}, "notes_on_the_results": {"notes_with_values_in_HSE06_unless_they_name_another_method": ["N_O–N_O(+4) has a state in which atoms of the host have joined or left their sites, which isn't counted, whether the host or a guest holds the further holes. It would lie under the less positive charges for a Fermi level below 1.48 eV.", "N_O(+4) has a state in which atoms of the host have joined or left their sites, which isn't counted, whether the host or a guest holds the further holes. It would lie under the less positive charges for a Fermi level below 0.47 eV.", "N_O(+5) has a state in which atoms of the host have joined or left their sites, which isn't counted, whether the host or a guest holds the further holes. It would lie under the less positive charges for a Fermi level below 0.30 eV."]}, "run_times": ["search of many r²SCAN relaxations, four at a time, in the small cell, 10 runs (100 atoms): 711 to 1,441 s each on 16 vCPUs (AMD EPYC).", "r²SCAN relaxation, in the main cell, 50 runs: 33 to 207 s each on 8 vCPUs (AMD EPYC, Intel Xeon).", "HSE06 band edges, in the primitive cell (10 atoms): 11 s on 32 vCPUs (AMD EPYC).", "r²SCAN band edges, in the primitive cell, 2 runs (10 atoms): 6 to 38 s each on 32 vCPUs (AMD EPYC).", "HSE06 relaxation, in the main cell, 24 runs: 5 to 16 s each on one H100.", "r²SCAN relaxation, in the large cell, 5 runs: 4 to 9 s each on one H100.", "PBE0 relaxation, in the main cell, 5 runs: 5 to 8 s each on one H100.", "PBE0 band edges, in the primitive cell (10 atoms): 12 s on 32 vCPUs (AMD EPYC)."]}